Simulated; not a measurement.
{"formula": "Sc2BrCl2", "space_group": "C2/m", "property": "effective masses", "method": {"name": "r²SCAN+rVV10 without spin–orbit coupling or phonons, as the bare bands' conductivity masses, averaged over each edge's carriers at 300 K", "program": "The DFT code and BoltzTraP2 26.3.1", "known_error": "We have no test on bands as narrow as its holes', whose masses depend strongly on the functional, and whose real carriers often hop as small polarons, while in our tests the electrons' masses of 12 semiconductors were 8% off HSE06's."}, "notes": ["A carrier's mass is the harmonic mean over directions.", "The distance to the next band is the least at one k-point, among the states within 0.1 eV of the edge.", "Coordinates of k are in the reciprocal axes of the conventional cell."], "caution": "The crystal's structure or ground state is in some doubt; see the notes after the results.", "structure": {"cell": {"a": 15.874, "b": 3.559, "c": 9.425, "beta": 109.2}, "sites": [["Sc", "4i", 0.0853, 0, 0.2562], ["Sc", "4i", 0.4164, 0, 0.039], ["Br", "4i", 0.0801, 0, 0.7367], ["Cl", "4i", 0.198, 0, 0.1211], ["Cl", "4i", 0.3537, 0, 0.5512]], "relaxed_in": "r²SCAN+rVV10", "starting_structure": "a calculated one from the Open Quantum Materials Database"}, "values": {"electron_mass_mₑ": 2.4, "electron_masses_by_direction_mₑ": {"along b": 1.4, "at 2° from c": 2.6, "at 2° from the normal to the bc plane": 6.2}, "electron_density_of_states_mass_mₑ": 3.6, "effective_density_of_conduction_states_at_300_K_per_cm3": 1.7e+20, "conduction_bottom_at": "near k = (0.04, 0.45, −0.49)", "distance_to_the_next_conduction_band_eV": 0.13, "hole_mass_mₑ": 4.6, "hole_masses_by_direction_mₑ": {"at 21° from [101]": 2.4, "along b": 4.7, "at 9° from [10−1]": 28}, "hole_density_of_states_mass_mₑ": 4.9, "effective_density_of_valence_states_at_300_K_per_cm3": 2.8e+20, "valence_top_at": "Γ", "distance_to_the_next_valence_band_eV": 0.2}, "ground_state": {"method": "r²SCAN+rVV10", "program": "dft", "energy_above_hull_meV_per_atom": 14, "magnetic_order": "none"}, "notes_on_the_results": {"notes": ["The remaining notes are on the crystal's structure and ground state.", "The crystal lies 14 meV per atom above another structure of this formula, one from OQMD in space group C2/m too but with its atoms arranged differently.", "At its size, the gap in r²SCAN+rVV10 is typically 20 to 40% too narrow, by our tests, and can be under half the real one."]}, "run_times": {"this_property": ["r²SCAN+rVV10 single point with band energies, 5 runs (10 atoms, 108 k-points): from 10 s (bands at 262 k-points) to 25 s (bands at 320 k-points) on 16 vCPUs (Intel Xeon), summing to 77 s.", "r²SCAN+rVV10 single point with band energies (10 atoms, 108 k-points, bands at 1 k-point): 17 s on 4 vCPUs (Intel Xeon).", "BoltzTraP2, band interpolation and Boltzmann transport (10 atoms, 6 bands, 575 irreducible k-points): 9 s on 4 vCPUs (AMD EPYC).", "Together these used 22 vCPU-minutes."]}}